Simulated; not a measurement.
{"formula": "Fe2IrPt9", "space_group": "P4/mmm", "property": "orbital make-up of the electronic states", "method": {"name": "r²SCAN, with Löwdin's projections of the states", "program": "our DFT code", "known_error": "In our tests on 61 crystals, our DFT code and VASP agreed within 0.05 eV on a centre and 1 point on a share nine times in ten, but another choice of orbitals often changes a share by 10 to 60% of itself, and typically moves a centre by 0.1 eV, or by 0.3 for an early metal's d and 0.7 for a metal's p."}, "notes": ["Our DFT code projects the states on free atoms' orbitals, made orthogonal by Löwdin's method, and our own script averages over energy, so counts and shares are approximate.", "A shell's centre is the mean energy of the middle 80% of its filled states, over all its element's atoms, and its marks are the means around their 10% and 90% points. Its count includes its share of the bonds, so a formally empty shell has one too.", "Energies are from the Fermi level, and states are counted down to −12 eV. A shell may have gaps between its marks, so its centre is a mean and needn't be a level. Weight in a distant band can pull a mark far out, and the centre too.", "Densities of states are of both spins, and are converged to about 5%, except beside narrow peaks and in dips. Those at the Fermi level are averaged over about 0.1 eV, so beside a steep edge they take in its tail.", "The rest of the states lies in shells that aren't named, such as most elements' outer s, or in no orbital, as between the atoms. Most metals' empty p shells aren't projected on, so their neighbours' counts and shares take in part of that weight.", "These states are calculated without spin–orbit coupling, which would split Ir 5d and Pt 5d.", "The remaining notes are on the crystal's structure and ground state.", "r²SCAN puts the magnetic metals Cr, Fe and Co too low in energy beside many of their compounds, so one that has been made can seem unstable, most of all where that element is among its competing phases.", "r²SCAN can give a metal moments that are too large, or that the real one lacks, and can choose the wrong order."], "structure": {"cell": {"a": 3.897, "c": 11.673}, "sites": [["Fe", "2g", 0, 0, 0.3326], ["Ir", "1a", 0, 0, 0], ["Pt", "1c", 0.5, 0.5, 0], ["Pt", "2e", 0, 0.5, 0.5], ["Pt", "2h", 0.5, 0.5, 0.3357], ["Pt", "4i", 0, 0.5, 0.1702]], "relaxed_in": "r²SCAN", "starting_structure": "a calculated one from the Alexandria database"}, "values": {"filled_shells": {"Fe 3d": {"electrons_per_atom": 6.4, "centre_eV": -4.15, "lower_mark_eV": -6.2, "upper_mark_eV": -1.4}, "Ir 5d": {"electrons_per_atom": 7.9, "centre_eV": -3.09, "lower_mark_eV": -6.3, "upper_mark_eV": -0.5}, "Pt 5d": {"electrons_per_atom": 9.0, "centre_eV": -3.74, "lower_mark_eV": -6.4, "upper_mark_eV": -1.0}}, "states_at_the_fermi_level_per_eV_per_atom": 0.91, "mean_states_per_eV_per_atom_in_ranges_from_the_fermi_level": {"−1.5 to 0 eV": 0.96, "−0.3 to 0 eV": 0.95, "0 to 0.3 eV": 0.92, "0 to 1.5 eV": 0.85}, "shares_at_the_fermi_level_percent": {"Pt 5d": 72, "Ir 5d": 14, "Fe 3d": 8, "the rest": 6}, "states_at_the_fermi_level_per_eV_per_atom_of_its_element": {"Fe 3d": 0.44, "Ir 5d": 1.58, "Pt 5d": 0.87}}, "ground_state": {"method": "r²SCAN", "program": "our DFT code", "energy_above_hull_meV_per_atom": 56, "magnetic_order": "antiferromagnetic"}, "notes_on_the_results": {"notes": ["Within 1.5 eV of the Fermi level the density of states, per eV and atom and averaged over about 0.1 eV, is highest (1.47) at +0.80 eV. Within 1.5 eV of the Fermi level it is lowest (0.36) at the upper end of that range."]}, "run_times": {"this_property": ["Our DFT code, r²SCAN single point with density of states (24 atoms, 225 k-points, 1,377-point k-mesh for the density of states, spin-polarised): 2.9 min on 16 vCPUs (AMD EPYC)."]}}